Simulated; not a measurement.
{"formula": "In3Te4", "space_group": "R-3m", "property": "electron–phonon coupling and superconductivity", "method": {"name": "Harmonic phonons and their coupling to the electrons by linear response in PBEsol, with spin–orbit coupling, and then the isotropic Eliashberg equations, with an assumed μ* of 0.13, the conventional value (arXiv:cond-mat/9604124), which we take at the phonons' root mean square energy", "program": "dft", "known_error": "In our tests on 11 heavy superconductors it gave 0.4 to 3.4 times the measured transition temperatures, and typically 0.8 times."}, "notes": ["The mesh of phonons stands for a supercell 17 Å wide. The electrons' smearing of 0.4 eV, with which the phonons were calculated, can hide a weak charge-density wave. For the sums over the Fermi surface, the phonons and their coupling were interpolated onto a much denser mesh.", "A transition temperature of zero means that none was found down to 0.1 K.", "Our own script gets the gap at 0 K, which is Δ and not 2Δ, from the isotropic transition by Mitrović's fit, the coherence length from that gap, and the penetration depth from λ and the plasma energy, as means over directions for a crystal without defects.", "It's in PBEsol since the DFT code's linear response in r²SCAN doesn't take spin–orbit coupling."], "caution": "Some of these results are doubtful; see the notes after them.", "structure": {"cell": {"a": 4.279, "c": 41.023}, "sites": [["In", "3a", 0, 0, 0], ["In", "6c", 0, 0, 0.4257], ["Te", "6c", 0, 0, 0.1279], ["Te", "6c", 0, 0, 0.2907]], "relaxed_in": "r²SCAN+rVV10", "starting_structure": "a calculated one from the Materials Project"}, "values": {"electron_phonon_coupling_lambda": 0.42, "lambda_by_the_element_that_moves": {"In": 0.17, "Te": 0.25}, "three_lowest_branches_share_of_lambda_percent": 24, "most_strongly_coupled_share_of_the_zone_that_gives_half_of_lambda_percent": 40, "superconducting_temperature_K": 0.18, "superconducting_temperature_at_other_mu_star_K": {"0.10": 0.39, "0.16": 0}, "superconducting_temperature_anisotropic_K": 0.19, "superconducting_temperature_by_mcmillans_formula_K": 0.21, "superconducting_temperature_by_allen_and_dynes_formula_K": 0.21, "superconducting_gap_meV": 0.027, "london_penetration_depth_nm": 73, "coherence_length_nm": 4100, "sommerfeld_coefficient_with_phonon_enhancement_mJ_per_K2_per_mol_of_formula_units": 5.0, "states_of_both_spins_at_fermi_level_per_eV_per_atom": 0.21, "plasma_energy_eV": 3.2, "root_mean_square_fermi_speed_1e6_m_per_s": 0.75, "coupling_weighted_logarithmic_mean_phonon_energy_meV": 7.3, "coupling_weighted_root_mean_square_phonon_energy_meV": 9.1, "lambda_times_mean_square_phonon_energy_meV2": 35, "phonon_energy_below_which_half_of_lambda_lies_meV": 6.9, "highest_phonon_energy_meV": 18}, "measured": ["Measured: superconducting temperature 1.25 K."], "ground_state": {"method": "r²SCAN+rVV10", "program": "dft", "energy_above_hull_meV_per_atom": 23, "magnetic_order": "none"}, "notes_on_the_results": {"notes": ["The values aren't for the structure given, but for the one to which it relaxes again in PBEsol without dispersion forces or spin–orbit coupling, where its volume is 3.2% smaller, its cell's proportions change by 3% and its atoms move by up to 0.12 Å.", "The anisotropic transition temperature is from equations that let the gap vary over the Fermi surface, and follow the density of states away from the Fermi level. At a quarter of that temperature, the middle 90% of the states at the Fermi level have gaps of 0.024 to 0.035 meV, a spread of 40% of their mean. With a transition under 1 K, that spread is unsure, and isn't among the values.", "With an eighth of the points on the mesh for the Fermi surface, λ comes out 2% higher, and the transition within 0.1 K. The full mesh's density of states is within 3% of the converged one. The phonons' own mesh wasn't refined. At q = (0, 0, 1.5) and q = (0.5, 0, 0.5) in the reciprocal axes of the cell that is given, where a distortion would double the primitive cell, the phonons are merely interpolated, so an instability there could be missed."]}, "run_times": {"this_property": ["PBEsol single point (7 atoms, 49 k-points): 7 s on 4 vCPUs (AMD EPYC).", "PBEsol relaxation (7 atoms, 196 k-points, 7 steps): 16 s on 4 vCPUs (AMD EPYC).", "PBEsol relaxation (7 atoms, 432 k-points, 7 steps): 11 s on 16 vCPUs (AMD EPYC).", "PBEsol+SOC DFPT electron–phonon coupling with its ground state, Boltzmann resistivity and Eliashberg equations (7 atoms, 128 k-points, 16-point q-mesh, 3,456-point fine k- and q-mesh): 6.2 h on 60 vCPUs (Intel Xeon).", "Together these used 374 vCPU-hours."]}}